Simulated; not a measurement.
{"formula": "AgIn2AsS2", "space_group": "I-4m2", "property": "point defect", "of": {"defect": "Mg on In's site"}, "method": {"name": "HSE06 supercell at one k-point, with the atoms held where r²SCAN+rVV10 left them after a search in PBEsol, and corrected for its size", "program": "VASP 6.6.1, with our DFT code for the band gap and the permittivities, and pydefect 0.10.1 for the correction"}, "notes": ["Charges from +1 to −1 were calculated, in a supercell of 54 atoms whose images lie 12.5 Å apart. There, at one mean-value k-point, away from Γ, VASP relaxed eleven defect structures with PBEsol, and then, with r²SCAN+rVV10, the best at each charge that the defect held. A relaxation stops, often at its first step in the second functional, once it is predicted to gain under 4 meV more in the first or 8 meV in the second, and that gain is counted. One that runs out of steps may have up to 50 meV left. The size correction (after Kumagai and Oba) uses a static permittivity of 9.9 to 12.2 by axis, from our DFT code's perturbation theory with r²SCAN. That functional gives this crystal a direct gap of only 0.28 eV, so the permittivity is a rough one, from a coarse k-mesh that avoids the points of high symmetry.", "Only the nearest neighbours are listed, so longer bonds may be left out.", "A shallow level's depth isn't the hybrid's own, since the model takes its mass and permittivity from the study in r²SCAN.", "The remaining notes are on the crystal's structure and ground state.", "r²SCAN+rVV10 puts Cu's and Ag's filled d levels too high, so such a compound's gap is typically 0.6 to 1.1 eV too narrow, and can close."], "caution": "Some of these results are doubtful; see the notes after them.", "values": {"host_band_gap_eV": 0.8, "stable_charges": [0, -1], "transition_levels": [{"charges": "0/-1", "above_valence_band_eV": 0.06, "below_conduction_band_eV": 0.74, "kind": "shallow acceptor"}]}, "structure": {"cell": {"a": 4.153, "c": 17.762}, "sites": [["Ag", "2a", 0, 0, 0], ["In", "4e", 0, 0, 0.3378], ["As", "2c", 0, 0.5, 0.25], ["S", "4f", 0, 0.5, 0.5826]], "relaxed_in": "r²SCAN+rVV10", "starting_structure": "a calculated one, made by putting other elements into a structure from the Materials Project or the Crystallography Open Database and relaxing it with the learned potential PET-OMat"}, "ground_state": {"method": "r²SCAN+rVV10", "program": "our DFT code", "energy_above_hull_meV_per_atom": 54, "magnetic_order": "none"}, "notes_on_the_results": {"notes": ["VASP then ran HSE06 on two of the defect's structures and on the perfect cell, with the atoms held. Those are the states that were stable in r²SCAN or might become so, and the hybrid hasn't tested any other charge. The valence-band top is the perfect cell's highest level, moved by r²SCAN's step from its k-point to the true top, and the gap of 0.8 eV is HSE06's by our DFT code.", "As the Fermi level rises through the gap, the defect's charge goes from 0 to −1. (0/−1) is shallow: no deeper state of its hole was found, and a hydrogen-like model with a calculated band mass of 0.53 free-electron masses binds it by roughly 0.056 eV. No positive state was found to be stable in the gap.", "Counting from the valence-band top, the study from r²SCAN+rVV10's energies, in the same gap, has (0/−1) shallow, about 0.056 eV from the valence-band top by a hydrogen-like model.", "At a charge of −1, it has 2 S at 2.43 Å and 2 As at 2.60 Å, where In had 2 S at 2.51 Å and 2 As at 2.60 Å, and lies 0.3 Å off the site.", "In HSE06 some of the charge is in a band at a charge of 0, so that state is left out.", "These further numbers aren't settled. A state at a charge of 0 isn't counted, since some of the charge is in a band. If it is counted, then by HSE06's own states, at 0 and −1, (0/−1) lies 0.05 eV above the valence-band top. The energy of so spread a hole depends on the cell. At its one k-point, the perfect crystal's highest filled level lies 0.19 eV below the valence-band top, and the hole gains up to 0.09 eV by exchange with itself."], "on_the_method": {"known_error": "Only two deep acceptors' levels were checked, which were 0.06 and 0.13 eV deeper than measured."}}, "run_times": {"this_property": ["Our DFT code, r²SCAN single point, 2 runs (6 atoms): 6 s (64 k-points) and 10 s (243 k-points) on 4 vCPUs (Intel Xeon).", "Our DFT code, r²SCAN single point with band energies, 3 runs (6 atoms, 144 k-points): from 9 s (bands at 3 k-points) to 32 s (bands at 87 k-points) on 4 vCPUs, summing to 57 s.", "Our DFT code, HSE06 single point, 2 runs (6 atoms, 147 k-points): 35 to 60 s each on 16 vCPUs (AMD EPYC).", "Our DFT code, HSE06 single point with band energies (6 atoms, 147 k-points, bands at 3 k-points): 84 s on 16 vCPUs (AMD EPYC).", "Our DFT code, r²SCAN single point with band energies (6 atoms, 147 k-points, bands at 4 k-points): 7 s on 4 vCPUs (AMD EPYC).", "Our DFT code, r²SCAN DFPT permittivity and Born charges with their ground state (6 atoms, 64 k-points): 3.4 min on 4 vCPUs (AMD EPYC).", "Our DFT code, r²SCAN DFPT Γ-point phonons with their ground state (6 atoms, 64 k-points): 12 min on 4 vCPUs (AMD EPYC).", "pydefect, finite-size charge corrections, 11 runs: 2 to 3 s each on 4 vCPUs (AMD EPYC), summing to 23 s.", "Its runs, timed or not, include those on the perfect crystal, and the semilocal search for the defect's structures."]}}